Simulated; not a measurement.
{"formula": "C15H13ClN2S", "space_group": "P-1", "property": "electric field gradients and quadrupole couplings", "method": {"name": "r²SCAN+rVV10", "program": "dft", "known_error": "In our tests on 74 crystals, 83 quadrupole couplings of various elements lay typically 10% from the measured ones, and within 25% four times in five, though small ones can be far off."}, "notes": ["The gradients are for atoms at rest. Vzz is the tensor's principal value of largest size. A coupling is the size of eQVzz/h, for the isotope's tabulated quadrupole moment Q (Stone, IAEA, INDC(NDS)-0833, 2021). A site's number counts its element's sites in the structure's order.", "Our tests had no ²H, and no ¹⁴N in a molecule. Where water or a CH₃, NH₃ or NH₄ group turns, a measured coupling is an average, and can be far smaller.", "The remaining notes are on the crystal's structure and ground state.", "In a crystal of molecules, the gap in r²SCAN+rVV10 was typically 35 to 45% narrower than by G₀W₀ in our tests."], "caution": "Some of these results are doubtful; see the notes after them.", "structure": {"cell": {"a": 8.701, "b": 9.034, "c": 9.812, "alpha": 64.98, "beta": 69.22, "gamma": 82.34}, "sites": [["C", "2i", 0.0079, 0.1342, 0.246], ["C", "2i", 0.077, 0.657, 0.1069], ["C", "2i", 0.0859, 0.4214, 0.8105], ["C", "2i", 0.0947, 0.8186, 0.0835], ["C", "2i", 0.1271, 0.586, 0.713], ["C", "2i", 0.2144, 0.5796, 0.0401], ["C", "2i", 0.2445, 0.9022, 0.9967], ["C", "2i", 0.3156, 0.1536, 0.5542], ["C", "2i", 0.3494, 0.4372, 0.7412], ["C", "2i", 0.3649, 0.6619, 0.9519], ["C", "2i", 0.3784, 0.8216, 0.9323], ["C", "2i", 0.3752, 0.455, 0.3786], ["C", "2i", 0.4024, 0.7251, 0.5752], ["C", "2i", 0.4327, 0.2958, 0.4506], ["C", "2i", 0.4816, 0.5867, 0.2846], ["H", "2i", -0.012, 0.8804, 0.1318], ["H", "2i", 0.0543, 0.0149, 0.3068], ["H", "2i", 0.0944, 0.1959, 0.1263], ["H", "2i", 0.1112, 0.8817, 0.7597], ["H", "2i", 0.2033, 0.4558, 0.0532], ["H", "2i", 0.2191, 0.1801, 0.6478], ["H", "2i", 0.2564, 0.0286, 0.9761], ["H", "2i", 0.2566, 0.1281, 0.4847], ["H", "2i", 0.2443, 0.4716, 0.3988], ["H", "2i", 0.3475, 0.8406, 0.5225], ["H", "2i", 0.3784, 0.0445, 0.6111], ["H", "2i", 0.4705, 0.6039, 0.8967], ["H", "2i", 0.4399, 0.7092, 0.2301], ["N", "2i", 0.2222, 0.3316, 0.8261], ["N", "2i", 0.297, 0.5944, 0.6693], ["S", "2i", 0.0142, 0.752, 0.6332], ["Cl", "2i", 0.4312, 0.078, 0.1749]], "relaxed_in": "r²SCAN+rVV10", "starting_structure": "a measured one from the Crystallography Open Database"}, "values": {"sites": {"C1": {"Vzz_1e21_V_per_m2": 2.78, "asymmetry": 0.15}, "C2": {"Vzz_1e21_V_per_m2": 2.42, "asymmetry": 0.44}, "C3": {"Vzz_1e21_V_per_m2": 1.73, "asymmetry": 0.87}, "C4": {"Vzz_1e21_V_per_m2": 2.9, "asymmetry": 0.04}, "C5": {"Vzz_1e21_V_per_m2": 2.62, "asymmetry": 0.42}, "C6": {"Vzz_1e21_V_per_m2": 2.9, "asymmetry": 0.04}, "C7": {"Vzz_1e21_V_per_m2": 2.83, "asymmetry": 0.3}, "C8": {"Vzz_1e21_V_per_m2": 0.86, "asymmetry": 0.13}, "C9": {"Vzz_1e21_V_per_m2": -2.4, "asymmetry": 0.39}, "C10": {"Vzz_1e21_V_per_m2": 2.57, "asymmetry": 0.24}, "C11": {"Vzz_1e21_V_per_m2": -3.66, "asymmetry": 0.73}, "C12": {"Vzz_1e21_V_per_m2": 2.7, "asymmetry": 0.18}, "C13": {"Vzz_1e21_V_per_m2": -2.59, "asymmetry": 0.22}, "C14": {"Vzz_1e21_V_per_m2": 2.49, "asymmetry": 0.15}, "C15": {"Vzz_1e21_V_per_m2": 2.55, "asymmetry": 0.39}, "H1": {"Vzz_1e21_V_per_m2": 2.89, "asymmetry": 0.06, "isotope": "2H", "quadrupole_coupling_size_MHz": 0.199, "highest_NQR_line_MHz": 0.152}, "H2": {"Vzz_1e21_V_per_m2": 2.76, "asymmetry": 0.04, "isotope": "2H", "quadrupole_coupling_size_MHz": 0.19, "highest_NQR_line_MHz": 0.145}, "H3": {"Vzz_1e21_V_per_m2": 2.71, "asymmetry": 0.04, "isotope": "2H", "quadrupole_coupling_size_MHz": 0.187, "highest_NQR_line_MHz": 0.142}, "H4": {"Vzz_1e21_V_per_m2": 2.81, "asymmetry": 0.04, "isotope": "2H", "quadrupole_coupling_size_MHz": 0.194, "highest_NQR_line_MHz": 0.147}, "H5": {"Vzz_1e21_V_per_m2": 2.86, "asymmetry": 0.07, "isotope": "2H", "quadrupole_coupling_size_MHz": 0.198, "highest_NQR_line_MHz": 0.152}, "H6": {"Vzz_1e21_V_per_m2": 2.8, "asymmetry": 0.04, "isotope": "2H", "quadrupole_coupling_size_MHz": 0.194, "highest_NQR_line_MHz": 0.147}, "H7": {"Vzz_1e21_V_per_m2": 2.73, "asymmetry": 0.08, "isotope": "2H", "quadrupole_coupling_size_MHz": 0.189, "highest_NQR_line_MHz": 0.145}, "H8": {"Vzz_1e21_V_per_m2": 2.78, "asymmetry": 0.03, "isotope": "2H", "quadrupole_coupling_size_MHz": 0.192, "highest_NQR_line_MHz": 0.145}, "H9": {"Vzz_1e21_V_per_m2": 2.87, "asymmetry": 0.07, "isotope": "2H", "quadrupole_coupling_size_MHz": 0.198, "highest_NQR_line_MHz": 0.152}, "H10": {"Vzz_1e21_V_per_m2": 2.85, "asymmetry": 0.1, "isotope": "2H", "quadrupole_coupling_size_MHz": 0.197, "highest_NQR_line_MHz": 0.153}, "H11": {"Vzz_1e21_V_per_m2": 2.8, "asymmetry": 0.04, "isotope": "2H", "quadrupole_coupling_size_MHz": 0.193, "highest_NQR_line_MHz": 0.147}, "H12": {"Vzz_1e21_V_per_m2": 2.85, "asymmetry": 0.06, "isotope": "2H", "quadrupole_coupling_size_MHz": 0.197, "highest_NQR_line_MHz": 0.151}, "H13": {"Vzz_1e21_V_per_m2": 2.88, "asymmetry": 0.06, "isotope": "2H", "quadrupole_coupling_size_MHz": 0.199, "highest_NQR_line_MHz": 0.152}, "N1": {"Vzz_1e21_V_per_m2": -6.85, "asymmetry": 0.39, "isotope": "14N", "quadrupole_coupling_size_MHz": 3.39, "highest_NQR_line_MHz": 2.87}, "N2": {"Vzz_1e21_V_per_m2": -3.02, "asymmetry": 0.19, "isotope": "14N", "quadrupole_coupling_size_MHz": 1.49, "highest_NQR_line_MHz": 1.19}, "S": {"Vzz_1e21_V_per_m2": -27.0, "asymmetry": 0.64, "isotope": "33S", "quadrupole_coupling_size_MHz": 45.3, "highest_NQR_line_MHz": 24.1}, "Cl": {"Vzz_1e21_V_per_m2": 34.3, "asymmetry": 0.12, "Vzz_axis": "towards a neighbouring C", "isotope": "35Cl", "quadrupole_coupling_size_MHz": 67.8, "highest_NQR_line_MHz": 34.0}}}, "ground_state": {"method": "r²SCAN+rVV10", "program": "dft", "energy_above_hull_meV_per_atom": 224, "magnetic_order": "none"}, "notes_on_the_results": {"notes": ["By Löwdin's projections, Cl's p orbital along the axis of Vzz holds 1.28 electrons, and the two across it 1.94 each on average. These counts move charge from anions to cations, so they compare only between sites with like neighbours, and to about 0.03 electron. In our tests such counts followed large changes of a gradient, but not always those of about 10%.", "Where the asymmetry is near 1, Vzz's sign and axis say little."]}, "run_times": {"this_property": ["r²SCAN+rVV10 single point with electric field gradients (64 atoms, 64 k-points): 35 s on 16 vCPUs (Intel Xeon).", "r²SCAN+rVV10 single point (64 atoms, 64 k-points): 40 s on 16 vCPUs (Intel Xeon).", "Together these used 20 vCPU-minutes."]}}